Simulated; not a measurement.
{"formula": "Mg0.5Y0.5S", "space_group": "Fm-3m", "property": "random alloy", "of": {"alloy": "Mg1-xYxS", "x": 0.5}, "method": {"name": "r²SCAN on a special quasirandom cell of 60 atoms, at 0 K and without the entropy of mixing", "program": "The DFT code, and icet 4.0 for the arrangement", "known_error": "We have no test on such alloys, and in our tests on eight alloys of two metals, the mixing energy missed the measured or fitted one by 17 meV per atom on average, and by 48 in Cu–Au."}, "notes": ["Mg and Y differ by an odd number of valence electrons. The cell has no spin and no defect to compensate that, where a real alloy may trap or compensate its carriers.", "Neither end member was found to have moments, and the cell was calculated without spin.", "The distances are means over each shared site's 6 nearest atoms.", "The formation energy is relative to hcp Y (ferromagnetic in r²SCAN, unlike the real metal; the moments lower that metal by about 40 meV per Y atom), hcp Mg and orthorhombic S₈."], "values": {"mixing_energy_meV_per_atom": 78.4, "interaction_parameter_eV_per_shared_site": 0.627, "formation_energy_eV_per_atom": -1.892, "density_g_per_cm3": 3.75, "volume_Å3_per_atom": 19.62, "volume_above_vegards_law_percent": 1.6, "mean_nearest_neighbour_distances_Å": {"Mg–S": 2.64, "Y–S": 2.76}}, "structure": {"cell": {"a": 5.394}, "sites": [[{"Mg": 0.5, "Y": 0.5}, "4a", 0, 0, 0], ["S", "4b", 0.5, 0.5, 0.5]], "relaxed_in": "r²SCAN", "starting_structure": "one between the relaxed MgS and YS, both begun in the structure of MgS, which is a measured one from the Crystallography Open Database"}, "ground_state": {"method": "r²SCAN", "program": "dft", "energy_above_hull_meV_per_atom": 83}, "notes_on_the_results": {"notes": ["The cell has no gap in r²SCAN, so HSE06 wasn't run.", "Among measured and predicted phases the hull is of Y7S8 (Fm-3m), MgS (Fm-3m) and Mg, and lies 5 meV per atom below the end members in this structure, from which the mixing energy is taken.", "The mixing energy takes the end members on the cell's own k-points, and would be 78.1 meV per atom with them on their usual meshes. In our tests on small cells of metals, the k-points left errors of up to 4 meV per atom in the mixing energy.", "The structure is the supercell's average, in MgS's symmetry, and the atoms lie up to 0.21 Å from its sites. A learned potential took the relaxation's first steps, and DFT finished it."]}, "run_times": {"this_property": ["r²SCAN single point, 2 runs (2 atoms): 4 s (6×6×6 k-mesh, spin-polarised) and 5 s (1,024 k-points) on 4 vCPUs (Intel Xeon).", "r²SCAN relaxation (2 atoms, 6×6×6 k-mesh, 4 steps): 3 s on 4 vCPUs (Intel Xeon).", "r²SCAN single point with band energies, 3 runs (2 atoms, 6×6×6 k-mesh): from 3 s (bands at 18 k-points) to 4 s (bands at 68 k-points) on 4 vCPUs (Intel Xeon), summing to 10 s.", "The learned potential PET-MAD, first guess at the structure, which DFT may not use (2 atoms): 11 s on 4 vCPUs (Intel Xeon).", "r²SCAN single point, 7 runs (2 atoms): from 4 s (11×11×11 k-mesh, light settings) to 16 s (2,880 k-points) on 4 vCPUs (AMD EPYC), summing to 53 s.", "r²SCAN single point (60 atoms, 96 k-points): 2.0 min on 16 vCPUs (AMD EPYC).", "r²SCAN relaxation, 5 runs (2 atoms): from 7 s (8×8×8 k-mesh, spin-polarised, 5 steps) to 12 s (17×17×17 k-mesh, 4 steps) on 4 vCPUs (AMD EPYC), summing to 43 s.", "r²SCAN relaxation (60 atoms, 36 k-points, 4 steps): 86 s on 16 vCPUs (AMD EPYC).", "r²SCAN single point with band energies (2 atoms, 1,024 k-points, bands at 177 k-points): 7 s on 4 vCPUs (AMD EPYC).", "The learned potential PET-MAD, relaxations of the shaken end members, with the choice of their supercell (60 atoms): 38 s on 4 vCPUs (AMD EPYC).", "icet and the learned potential PET-MAD, search for a special quasirandom structure, and its relaxation to start DFT from (60 atoms): 38 s on 4 vCPUs (AMD EPYC).", "Together these used 69 vCPU-minutes.", "Its runs, timed or not, include those on its pure end members."]}}